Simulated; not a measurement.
{"formula": "Cr4AlC2P", "space_group": "P-6m2", "property": "Bader charges", "method": {"name": "r²SCAN, with Bader's analysis of the density", "program": "our DFT code", "known_error": "In our tests on over 100 crystals, our DFT code's and VASP's mean charges of an element differed by 0.01 e in the median, and by about 0.3 e at most, in perchlorates, where our DFT code's match a calculation with all the electrons."}, "notes": ["Sites are numbered by element in the order of the structure's list, and are given only where an element's atoms differ by 0.05 e or more.", "A Bader charge is not an oxidation state: in a salt it's usually smaller, and in an alloy it also counts how the atoms share the space.", "Our own script averages the atoms' charges, and gives any maximum of the density on a bond between two like atoms of a non-metal or metalloid to those atoms.", "Electrons between the atoms, as in an electride, count as an atom's unless the density has a maximum there.", "The remaining notes are on the crystal's structure and ground state.", "r²SCAN puts the magnetic metals Cr, Fe and Co too low in energy beside many of their compounds, so one that has been made can seem unstable, most of all where that element is among its competing phases.", "r²SCAN can give a metal moments that are too large, or that the real one lacks, and can choose the wrong order."], "caution": "The crystal's structure or ground state is in some doubt; see the notes after the results.", "structure": {"cell": {"a": 2.934, "c": 11.969}, "sites": [["Cr", "2g", 0, 0, 0.3593], ["Cr", "2h", "1/3", "2/3", 0.1754], ["Al", "1a", 0, 0, 0], ["C", "2i", "2/3", "1/3", 0.2626], ["P", "1d", "1/3", "2/3", 0.5]], "relaxed_in": "r²SCAN", "starting_structure": "a calculated one from the Open Quantum Materials Database"}, "values": {"mean_charges_e": {"Cr": 0.93, "Al": 0.2, "C": -1.52, "P": -0.86}, "charges_of_unlike_sites_e": {"Cr1": 1.16, "Cr2": 0.69}, "mean_basin_volumes_Å3": {"Cr": 9.8, "Al": 14.8, "C": 10.0, "P": 15.3}}, "ground_state": {"method": "r²SCAN", "program": "our DFT code", "energy_above_hull_meV_per_atom": 61, "magnetic_order": "antiferromagnetic"}, "notes_on_the_results": {"notes": ["The remaining notes are on the crystal's structure and ground state.", "In its magnetic order, a distortion strains the crystal by up to 0.5% and shifts atoms by up to 0.03 Å, which is averaged out in the structure that is given."]}, "run_times": {"this_property": ["Our DFT code, r²SCAN single point with Bader charges (32 atoms, 500 k-points, spin-polarised): 5.9 min on 16 vCPUs (AMD EPYC)."]}}